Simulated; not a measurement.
{"material": "amorphous SiO₂/largely crystalline HfO₂ with an oxide layer of 50% Nd and 50% W", "family": "dipole layers between amorphous silica and largely crystalline hafnia", "design": {"dopant": "W", "codopant": "Nd", "share": 50}, "added_cations_1e14_per_cm2": {"Nd": 3.63, "W": 3.63}, "method": "Learned potentials made this structure. NEP89 quenched the two films, and PET-MAD relaxed them, and then, with every mass set to 25 u, melted the middle of the stack at 5000 K, held it at 3200 K for 4.5 ps, cooled it to 1400 K in 9 ps and then to 100 K, and relaxed it. r²SCAN in our DFT code at 500 eV (PAW, Γ point, dipole correction) then relaxed it for up to 12 steps, towards 0.12 eV/Å. Atoms tagged 0 stayed where the potentials put them, and those tagged 2 moved as one body. The undoped stacks' and crystalline oxides' values were calculated beforehand in our DFT code, with the same PAW files. A threshold shift is the vacuum step of a blank, which is the same stack with a layer of HfO₂, less this stack's. The learned potential is poor for open 4f shells, so it melted La in place of Nd, and only the DFT relaxation tells the two apart. There Nd is trivalent, with its 4f electrons held in the core, so their levels are left out of the gap.", "check_against_measurements": "This method missed its check: for six elements, differences between mean shifts were 0.32 V off, where 0.25 was allowed and predicting no change gives 0.44. That supports a large change's direction, and not its size. The other quantities are unchecked. No measured shift was compared for Nd. No measured shift was compared for W.", "limits": "There is no silicon channel, gate metal or fixed charge, and the layer was put at the interface by hand. The potentials have no explicit long-range electrostatics. PET-MAD's energies favour large dipoles more than r²SCAN's do, so it probably exaggerates differences between layers. The slab's free faces can set its gap. The melt's height is fixed by an assumed volume for each oxide, which the added thickness mostly repeats.", "note": "This is one small glass. Its step scatters from glass to glass by 0.6 to 1.2 V, depending on the layer, so only the mean of many is a prediction. A state's shares are as our DFT code divides it among the atoms, and another division would give other shares.", "caution": "Some of these results are doubtful; see the notes after them.", "zero_of_the_shifts": "The blank only adds HfO₂ to HfO₂, which should shift nothing, yet its vacuum step lies 0.26 ± 0.05 V from that of the stack with no layer, for an unknown cause. So the zero of these shifts is unsure by about that much, and those from the blank were mostly more negative than the measured ones.", "threshold_shift_of_all_cells_V": {"mean": -0.322, "standard_error": 0.081, "cells": 128, "mean_from_the_stack_with_no_layer": -0.058}, "r2SCAN": {"vacuum_step_hafnia_less_silica_eV": -0.567, "slab_gap_eV": 3.137, "highest_filled_state_shares": {"Si": 0.0, "O": 0.95, "Hf": 0.04, "W": 0.0, "Nd": 0.01}, "lowest_empty_state_shares": {"Si": 0.0, "O": 0.37, "Hf": 0.03, "W": 0.58, "Nd": 0.03}, "threshold_shift_V": -0.961, "largest_force_left_eV_per_angstrom": 0.079, "dopants": {"Nd": {"effective_coordination_number": 5.91, "oxygen_bond_angstrom": 2.39, "share_of_its_oxygens_on_Si": 0.05, "share_of_its_oxygens_on_Hf": 0.77}, "W": {"effective_coordination_number": 4.2, "oxygen_bond_angstrom": 1.811, "share_of_its_oxygens_on_Si": 0.18, "share_of_its_oxygens_on_Hf": 0.41}}, "Si_O_Si_bridges": 46, "oxygens_on_one_Si": 4, "O_O_bonds": 0}, "structure_from_the_learned_potentials": {"cell_angstrom": [10.5, 10.5, 30.0], "elements": "Si O O O O O O O O O Si O Si O O Si Si Si O O O O Si O O O O O Si O O Si O O O Si Si O O O O O O O O Si O Si O O Si Si Si O Si Si Si Si O O Si O O Si O O O Si O O Si O O O Hf Hf Hf O O Hf Hf O O O O Hf O O O Hf O O Hf O O O Hf O O Hf Hf Hf O Hf O O O O Hf O Hf O O O Hf Hf O O O O Hf O Hf O Hf O O O O Hf O O O O O O O Hf O O O O Hf Hf O O W W Nd O O O O O O O O Nd O W Nd O O W O O O Nd O O", "tags": "10111111100010110000100100100100111111000100100010111111100011001100011121121111111122221112121212122121122122222111212221212212122211211121122211111111111111111111111111", "positions_angstrom": [[6.742, 4.485, 11.637], [1.604, 3.578, 8.563], [8.989, 1.582, 9.659], [2.97, 3.096, 10.885], [8.075, 5.384, 11.66], [8.075, 9.71, 9.794], [6.925, 0.282, 11.963], [5.9, 4.691, 10.256], [5.51, 9.23, 10.44], [5.848, 6.997, 8.926], [1.526, 3.075, 7.03], [8.261, 9.441, 5.298], [10.308, 1.606, 10.558], [1.726, 1.472, 6.964], [9.888, 7.134, 11.944], [0.644, 8.09, 11.68], [8.939, 3.014, 5.945], [4.393, 4.19, 6.972], [9.164, 0.213, 7.422], [5.529, 4.785, 5.913], [4.237, 1.011, 10.258], [5.599, 0.946, 6.127], [9.341, 0.075, 5.804], [0.623, 9.394, 12.629], [7.541, 5.536, 7.483], [2.897, 3.779, 6.366], [4.801, 1.918, 12.58], [0.413, 10.182, 5.542], [8.28, 0.438, 8.742], [2.03, 7.412, 12.068], [4.138, 5.215, 8.204], [7.196, 8.347, 5.931], [1.701, 5.273, 10.72], [7.478, 8.095, 11.719], [0.891, 0.598, 9.848], [0.965, 0.435, 12.822], [1.423, 9.614, 9.39], [5.975, 5.04, 12.945], [1.435, 9.415, 7.782], [3.192, 10.084, 5.894], [8.231, 4.339, 5.241], [10.197, 1.221, 12.165], [5.116, 2.912, 7.667], [6.744, 0.899, 8.457], [8.464, 6.841, 9.613], [7.1, 5.345, 5.923], [7.702, 2.66, 6.968], [7.386, 6.855, 8.427], [2.895, 9.332, 9.987], [7.171, 6.848, 5.243], [1.678, 3.774, 10.163], [4.94, 5.788, 9.506], [3.591, 1.752, 11.523], [7.12, 2.925, 11.837], [4.33, 10.01, 9.702], [8.47, 6.886, 11.235], [6.999, 9.477, 11.008], [1.708, 10.411, 6.526], [7.702, 8.119, 7.46], [9.097, 1.572, 5.153], [6.427, 1.676, 12.65], [6.899, 1.722, 14.181], [4.488, 10.1, 8.123], [6.295, 1.896, 7.265], [0.496, 8.522, 10.117], [2.394, 0.919, 12.254], [5.653, 8.899, 5.948], [4.717, 10.113, 6.514], [10.487, 3.394, 6.456], [3.338, 5.364, 12.995], [2.788, 6.064, 11.653], [3.985, 6.414, 10.618], [4.635, 5.921, 24.847], [0.26, 2.516, 21.252], [5.05, 7.432, 16.901], [6.074, 9.424, 23.32], [8.035, 9.463, 17.361], [10.107, 2.821, 16.993], [0.571, 6.16, 17.145], [2.111, 9.255, 19.096], [1.694, 5.858, 19.058], [1.689, 3.929, 15.035], [0.162, 9.38, 21.255], [0.539, 4.296, 19.272], [2.193, 5.923, 24.796], [0.824, 2.423, 23.315], [9.886, 9.423, 24.847], [4.959, 0.674, 23.029], [5.913, 5.688, 21.121], [7.053, 5.266, 19.313], [0.81, 7.744, 19.258], [10.208, 7.673, 23.032], [8.582, 2.062, 18.13], [4.96, 7.672, 23.034], [7.021, 0.613, 18.31], [10.209, 4.174, 23.031], [10.148, 0.721, 20.635], [2.193, 2.424, 24.788], [8.65, 0.508, 16.356], [8.74, 4.172, 24.424], [6.077, 2.423, 23.325], [9.793, 4.323, 20.81], [9.886, 5.922, 24.847], [9.705, 7.703, 20.588], [2.71, 4.678, 17.733], [4.959, 4.172, 23.033], [2.235, 0.671, 22.833], [3.144, 9.29, 20.762], [0.825, 5.924, 23.321], [2.194, 9.427, 24.793], [3.487, 4.171, 24.421], [7.444, 2.426, 24.803], [7.487, 4.168, 22.84], [8.399, 3.701, 19.443], [4.471, 4.113, 20.712], [3.473, 0.928, 20.963], [7.487, 0.678, 22.84], [3.021, 2.78, 20.374], [7.486, 7.673, 22.839], [4.634, 9.422, 24.844], [3.487, 0.671, 24.418], [3.29, 5.733, 20.242], [6.074, 5.922, 23.323], [8.658, 8.695, 19.219], [3.488, 7.671, 24.422], [7.444, 9.426, 24.793], [8.325, 1.379, 20.365], [2.237, 4.174, 22.834], [3.468, 8.026, 18.223], [8.739, 7.672, 24.423], [9.888, 2.422, 24.844], [10.208, 0.672, 23.029], [8.541, 6.022, 20.563], [5.528, 2.265, 21.255], [4.635, 2.42, 24.847], [5.946, 6.804, 18.503], [1.972, 10.417, 17.331], [6.455, 0.691, 20.273], [7.444, 5.924, 24.796], [6.122, 9.49, 21.201], [5.548, 3.986, 19.102], [2.237, 7.672, 22.838], [0.824, 9.423, 23.319], [8.74, 0.672, 24.423], [6.072, 6.342, 15.505], [3.338, 2.423, 16.646], [3.124, 4.168, 15.96], [4.874, 5.972, 14.114], [1.57, 2.374, 18.274], [3.622, 6.114, 15.715], [10.128, 0.801, 18.668], [4.674, 3.896, 15.023], [1.048, 0.699, 14.45], [3.919, 10.462, 15.182], [7.418, 2.902, 16.674], [6.181, 9.029, 16.723], [4.592, 0.566, 19.407], [4.784, 7.698, 20.449], [8.289, 5.727, 17.678], [9.444, 6.258, 16.455], [5.646, 1.614, 16.206], [0.307, 3.116, 10.678], [0.514, 5.992, 21.138], [2.232, 10.194, 15.55], [9.045, 8.007, 16.207], [1.958, 8.546, 15.25], [4.776, 7.574, 13.534], [9.072, 2.671, 15.025], [1.737, 0.632, 19.924], [9.286, 5.207, 15.047]]}, "structure_after_r2SCAN": {"cell_angstrom": [10.5, 10.5, 30.0], "elements": "Si O O O O O O O O O Si O Si O O Si Si Si O O O O Si O O O O O Si O O Si O O O Si Si O O O O O O O O Si O Si O O Si Si Si O Si Si Si Si O O Si O O Si O O O Si O O Si O O O Hf Hf Hf O O Hf Hf O O O O Hf O O O Hf O O Hf O O O Hf O O Hf Hf Hf O Hf O O O O Hf O Hf O O O Hf Hf O O O O Hf O Hf O Hf O O O O Hf O O O O O O O Hf O O O O Hf Hf O O W W Nd O O O O O O O O Nd O W Nd O O W O O O Nd O O", "tags": "10111111100010110000100100100100111111000100100010111111100011001100011121121111111122221112121212122121122122222111212221212212122211211121122211111111111111111111111111", "positions_angstrom": [[6.635, 4.455, 11.677], [1.604, 3.578, 8.563], [8.97, 1.609, 9.623], [2.915, 3.113, 10.888], [7.923, 5.415, 11.751], [8.068, 9.715, 9.798], [6.887, 0.277, 11.964], [5.836, 4.694, 10.278], [5.48, 9.245, 10.43], [5.848, 6.997, 8.926], [1.526, 3.075, 7.03], [8.261, 9.441, 5.298], [10.276, 1.598, 10.539], [1.726, 1.472, 6.964], [9.834, 7.103, 11.945], [0.577, 8.078, 11.676], [8.939, 3.014, 5.945], [4.393, 4.19, 6.972], [9.164, 0.213, 7.422], [5.529, 4.785, 5.913], [4.113, 0.998, 10.223], [5.599, 0.946, 6.127], [9.341, 0.075, 5.804], [0.539, 9.386, 12.616], [7.541, 5.536, 7.483], [2.897, 3.779, 6.366], [4.715, 1.878, 12.531], [0.413, 10.182, 5.542], [8.28, 0.438, 8.742], [1.973, 7.411, 12.05], [4.138, 5.215, 8.204], [7.196, 8.347, 5.931], [1.634, 5.305, 10.63], [7.432, 8.108, 11.716], [0.856, 0.584, 9.829], [0.859, 0.431, 12.822], [1.389, 9.594, 9.391], [5.797, 4.831, 13.008], [1.435, 9.415, 7.782], [3.192, 10.084, 5.894], [8.231, 4.339, 5.241], [10.1, 1.193, 12.124], [5.116, 2.912, 7.667], [6.744, 0.899, 8.457], [8.43, 6.8, 9.64], [7.1, 5.345, 5.923], [7.702, 2.66, 6.968], [7.386, 6.855, 8.427], [2.862, 9.286, 9.974], [7.171, 6.848, 5.243], [1.632, 3.782, 10.155], [4.914, 5.804, 9.511], [3.488, 1.738, 11.5], [7.054, 2.895, 11.797], [4.28, 9.995, 9.696], [8.397, 6.873, 11.266], [6.969, 9.485, 10.997], [1.708, 10.411, 6.526], [7.702, 8.119, 7.46], [9.097, 1.572, 5.153], [6.334, 1.663, 12.611], [6.711, 1.736, 14.161], [4.488, 10.1, 8.123], [6.295, 1.896, 7.265], [0.446, 8.508, 10.108], [2.287, 0.924, 12.245], [5.653, 8.899, 5.948], [4.717, 10.113, 6.514], [10.487, 3.394, 6.456], [3.147, 5.247, 12.917], [2.705, 6.061, 11.602], [3.935, 6.427, 10.607], [4.009, 5.669, 24.782], [-0.326, 2.275, 21.186], [4.525, 7.175, 16.914], [5.448, 9.172, 23.255], [7.493, 9.29, 17.248], [9.75, 2.607, 17.018], [0.025, 6.0, 17.09], [1.632, 9.052, 19.041], [1.155, 5.656, 18.996], [1.164, 3.879, 14.838], [-0.446, 9.126, 21.206], [0.068, 4.052, 19.216], [1.568, 5.671, 24.73], [0.198, 2.171, 23.25], [9.26, 9.171, 24.781], [4.333, 0.422, 22.964], [5.342, 5.436, 21.073], [6.528, 5.025, 19.289], [0.301, 7.553, 19.189], [9.582, 7.421, 22.967], [8.128, 1.833, 18.063], [4.334, 7.42, 22.968], [6.438, 0.478, 18.153], [9.584, 3.922, 22.966], [9.603, 0.47, 20.571], [1.568, 2.171, 24.723], [8.189, 0.353, 16.319], [8.114, 3.92, 24.358], [5.451, 2.171, 23.26], [9.289, 4.094, 20.722], [9.26, 5.67, 24.781], [9.162, 7.482, 20.464], [2.161, 4.469, 17.604], [4.333, 3.92, 22.967], [1.609, 0.419, 22.768], [2.594, 9.018, 20.736], [0.199, 5.672, 23.255], [1.568, 9.175, 24.728], [2.861, 3.918, 24.356], [6.818, 2.174, 24.737], [6.861, 3.916, 22.774], [7.883, 3.46, 19.406], [3.931, 3.862, 20.639], [2.941, 0.66, 20.954], [6.861, 0.426, 22.774], [2.486, 2.526, 20.335], [6.86, 7.421, 22.774], [4.008, 9.17, 24.779], [2.862, 0.419, 24.353], [2.758, 5.476, 20.151], [5.448, 5.67, 23.257], [8.132, 8.513, 19.088], [2.862, 7.419, 24.357], [6.818, 9.174, 24.728], [7.773, 1.072, 20.239], [1.611, 3.922, 22.769], [2.953, 7.744, 18.223], [8.113, 7.42, 24.357], [9.262, 2.169, 24.778], [9.582, 0.42, 22.963], [8.003, 5.793, 20.519], [4.965, 1.985, 21.176], [4.009, 2.168, 24.782], [5.404, 6.57, 18.533], [1.714, 10.317, 17.343], [5.876, 0.434, 20.139], [6.818, 5.672, 24.73], [5.515, 9.25, 21.106], [5.019, 3.729, 19.029], [1.611, 7.42, 22.773], [0.198, 9.171, 23.254], [8.114, 0.42, 24.358], [5.669, 5.996, 15.639], [2.669, 2.207, 16.435], [2.554, 4.005, 15.847], [4.625, 5.75, 14.136], [1.122, 2.125, 18.299], [3.186, 5.911, 15.609], [9.686, 0.601, 18.606], [4.198, 3.688, 15.007], [0.89, 0.732, 14.434], [3.824, 10.558, 15.194], [7.12, 2.86, 16.64], [5.664, 8.717, 16.693], [3.989, 0.281, 19.346], [4.212, 7.42, 20.409], [7.79, 5.568, 17.693], [8.89, 6.078, 16.414], [5.284, 1.788, 16.038], [0.276, 3.107, 10.674], [-0.029, 5.785, 21.043], [2.131, 10.319, 15.569], [8.48, 7.811, 16.1], [1.915, 8.68, 15.168], [4.665, 7.363, 13.582], [8.811, 2.556, 15.056], [1.199, 0.387, 19.926], [8.749, 4.975, 15.034]]}, "notes_on_the_results": {"known_limit": "Where our DFT code holds a lanthanide's 4f shell in the core, it uses pslibrary's PAW files with an added f projector. That projector was set by agreement with VASP, so a repeat in VASP isn't wholly independent. "}, "run_times": ["melt and quench of 2 cells with the learned potential PET-MAD, 64 runs (170 atoms): 2,180 to 5,684 s each on 4 vCPUs (AMD EPYC, Intel Xeon).", "r²SCAN relaxation in our DFT code, 128 runs (170 atoms): 143 to 1,262 s each on 16 vCPUs (AMD EPYC, Intel Xeon).", "HSE06 single point in our DFT code, 4 runs (170 atoms): 430 to 771 s each on 16 vCPUs (AMD EPYC, Intel Xeon)."]}